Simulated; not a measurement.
{"step": "CH2* → CH* + H*", "face": "NiAl(100)", "about": "Part of a network of reactions for the thermal atomic layer deposition of NiAl on itself. The slab was cut from the crystal at rev-vdW-DF2's lattice (a = 2.881 Å), and is 8.6 Å thick, with its lowest 57% of atoms held and Al outermost. In rev-vdW-DF2 its surface energy is 26% above that of the lowest face that was tried, (110), at chemical potentials midway between those of the film's equilibria with its two neighbouring solids. In rev-vdW-DF2's tests of this slab with Cl, CO and an adatom, a finer k-mesh than the energies' moved an energy of adsorption by up to 0.02 eV (1.4%), a wider cell (where the site was the same) by 0.007 eV (0.4%), and more held layers by 0.03 eV (1.9%), where the percentages are of those energies' mean size.", "method": "Plane-wave PAW DFT in our DFT code. rev-vdW-DF2 made the structures and vibrations, from starts that learned potentials proposed, and r²SCAN+rVV10, optB88-vdW and RPBE are single points on those structures. optB88-vdW is close kin to rev-vdW-DF2, so their agreement shows little, and RPBE has no dispersion, so it binds large fragments too weakly. A star marks what is adsorbed. Each fragment is alone in its cell on a clean face, where a film that grows is crowded and rough. Energies are electronic, with no zero-point energy unless they say so. The slab is Al48Ni36, with its lowest 48 atoms held, in a cell of 1.00 nm² by 25 Å, with a dipole correction. Its k-mesh is 2×2 shifted for structures and 3×3 shifted for energies, which are extrapolated from a Gaussian smearing of 0.2 eV. Each energy had a search for lower electronic states. rev-vdW-DF2's also tested for a magnet, and the other methods have spin only where it found one. Wavenumbers are with the slab held still, so by the reduced mass the stretch of a bond to one of its atoms is too low, by up to about half where that atom is much the lighter. Reactants and products are each at their lowest found, and apart, from runs that aren't among those timed here. Atoms count as bonded within 1.22 times the sum of their covalent radii plus 0.1 Å, and hollows of different stacking aren't told apart.", "search": "The learned potential PET-MAD began 18 scans and 40 guesses with the bonds half made, and refined the lowest, which it also tried at 24 other places. Another learned potential climbed from 32 copies of the lowest tops. DFT tried 4 of the lowest paths, and a lower one may exist. Moves between sites and conformers are taken to be faster than the step. One calculator jumped between all these structures, which is the likely cause of any warning on its trajectory's energy.", "known_errors": ["Against 15 barriers of small molecules on Ru, Rh, Ir and NiAl, derived from measurements (three are those of functionals that match molecular beams, one of them RPBE), the mean absolute error was 0.41 eV (46% of the mean size) in rev-vdW-DF2, 0.50 (55%) in r²SCAN+rVV10, 0.35 (39%) in optB88-vdW and 0.16 (18%) in RPBE. On average rev-vdW-DF2 put the 7 from the gas 0.56 eV (77%) too low, the 5 splittings on the surface 0.29 eV (31%) too low and the 3 recombinations 0.28 eV (22%) too high. In rev-vdW-DF2, 29 differences between them of over 0.2 eV (0.87 on average) were 58% off, and 86% had the right sign. So rev-vdW-DF2 missed our pass mark (0.2 eV and 25%, with differences under 50% off and 85% right in sign). RPBE met it. Trends between faces are barely tested. No measured case had a halogen, a precursor or a large ligand, or was on Mo or a silicide.", "A random 162 steps were searched again on PET-MAD alone, about three times as hard and from another seed. In rev-vdW-DF2 its top was over 0.1 eV lower (about 14% of a typical barrier) in 24, and that much higher in 11. Only 10 of the lower ones were converged saddles that lead to the products, and those were at most 0.5 eV lower.", "As a test of the program alone, VASP made r²SCAN+rVV10 single points on the same structures for 1099 steps of smaller fragments without spin. Its barriers differed from our DFT code's by a mean 0.004 eV (0.6% of their mean size), and by at most 0.03."], "outcome": "The top is a saddle that was converged on DFT's forces, with a negative curvature along its mode. DFT relaxations from its two sides gave the structures before and after it. Those could stop at 0.05 eV/Å, so either may be a shelf and no true minimum.", "top_above_the_reactants_eV": {"rev-vdW-DF2": 1.64, "r²SCAN+rVV10": 1.76, "optB88-vdW": 1.67, "RPBE": 1.71, "range": "0.12 eV, 7% of their mean size (0.12 eV without RPBE)"}, "reaction_energy_eV": {"rev-vdW-DF2": 0.05, "r²SCAN+rVV10": 0.01, "optB88-vdW": 0.02, "RPBE": 0.07, "range": "0.06 eV, of values near zero (0.04 eV without RPBE)", "signs": "too near zero to tell"}, "rates": {"about": "By transition-state theory, at kT/h over the highest in free energy of the top and the two sides, with no tunnelling, diffusion or count of equivalent paths. Where two fragments meet, a constant is per site, and is to be multiplied by both coverages. The adsorbate's atoms vibrate harmonically on a rigid slab, with imaginary modes and those under 50 cm⁻¹ raised to that, which understates the entropy of what is loosely bound.", "°C": [200, 300, 400], "forward": {"rev-vdW-DF2_zero_point_change_to_the_top_eV": -0.2, "rev-vdW-DF2_prefactor_over_the_top_at_300_°C_per_s": "1.8e+13", "log10_rate_constant_per_s": {"rev-vdW-DF2": [-2.3, 0.5, 2.5], "r²SCAN+rVV10": [-3.5, -0.5, 1.6], "optB88-vdW": [-2.6, 0.3, 2.3], "RPBE": [-3.0, -0.1, 2.0], "range": [1.2, 1.0, 0.9], "range_without_RPBE": [1.2, 1.0, 0.9]}}, "backward": {"rev-vdW-DF2_zero_point_change_to_the_top_eV": -0.06, "rev-vdW-DF2_prefactor_over_the_top_at_300_°C_per_s": "1.5e+13", "log10_rate_constant_per_s": {"rev-vdW-DF2": [-3.2, -0.3, 1.7], "r²SCAN+rVV10": [-4.9, -1.7, 0.6], "optB88-vdW": [-3.9, -0.8, 1.3], "RPBE": [-3.8, -0.8, 1.3], "range": [1.7, 1.4, 1.1], "range_without_RPBE": [1.7, 1.4, 1.1]}}}, "in_rev-vdW-DF2": {"apart": {"CH2*": "C to 2 Al", "CH*": "C to 4 Al", "H*": "H to 1 Al"}, "along_the_path": {"before": {"eV_against_the_top_on_the_structures_mesh": -1.63, "parting_C1–H3_Å": 1.1, "bonded": "C to 2 Al"}, "top": {"eV_against_the_top_on_the_structures_mesh": 0.0, "parting_C1–H3_Å": 1.61, "bonded": "C to 3 Al; H to 1 Al"}, "after": {"eV_against_the_top_on_the_structures_mesh": -1.08, "parting_C1–H3_Å": 2.88, "bonded": "C to 4 Al and 1 Ni; H to 1 Al"}}, "at_the_top": {"bonds_to_the_slab_Å": {"C1–Al(s)": [2.06, 2.16, 2.16], "H3–Al(s)": [1.72]}, "own_bonds_Å": {"C1–H2": 1.1}, "bader_charge_e": -2.08, "bader_charges_e": {"C1": -1.68, "H2": 0.04, "H3": -0.45}, "work_function_eV": {"clean": 4.22, "with_it": 4.18}, "largest_move_of_a_slab_atom_Å": 0.32, "wavenumbers_cm-1": "1248i 217 239 373 459 750 800 1440 2951", "structure_Å": "C1 0.00 0.00 1.23; H2 -0.07 -0.01 2.33; H3 1.57 0.33 1.44; Al(s) -0.01 1.81 0.05; Al(s) -1.65 -0.32 0.04; Al(s) 0.67 -1.68 0.05; Al(s) 2.51 0.48 0.01"}}, "run_times": ["a search for a fragment's poses with the learned potential PET-MAD (87 atoms): 92 s on 16 vCPUs (AMD EPYC).", "a search for a step's saddles with the learned potential PET-MAD (87 atoms): 783 s on 16 vCPUs (AMD EPYC).", "rev-vdW-DF2 search for a saddle and its ends in our DFT code, with the learned potential PET-MAD choosing the steps, 2 runs (87 atoms): 418 to 969 s each on 16 vCPUs (AMD EPYC).", "rev-vdW-DF2 relaxation of a slab in our DFT code (84 atoms): 53 s on 16 vCPUs (Intel Xeon).", "rev-vdW-DF2 single point on a slab in our DFT code, with a search for lower electronic states, 3 runs (84 to 87 atoms): 25 to 516 s each on 16 vCPUs (AMD EPYC, Intel Xeon).", "r²SCAN+rVV10 single point on a slab in our DFT code, with a search for lower electronic states, 2 runs (84 to 87 atoms): 156 to 214 s each on 16 vCPUs (Intel Xeon).", "optB88-vdW single point on a slab in our DFT code, with a search for lower electronic states, 2 runs (84 to 87 atoms): 37 to 47 s each on 16 vCPUs (AMD EPYC).", "RPBE single point on a slab in our DFT code, with a search for lower electronic states, 2 runs (84 to 87 atoms): 38 to 58 s each on 16 vCPUs (Intel Xeon).", "searches for saddles and their ends with a learned potential, and not DFT (87 atoms): 10 s on one shared H100.", "rev-vdW-DF2 force constants of an adsorbate by finite differences in our DFT code (87 atoms): 271 s on 16 vCPUs (AMD EPYC)."]}